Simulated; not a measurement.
{"formula": "TaNb5", "space_group": "Cmmm", "property": "surface energy and work function", "of": {"face": "(0 0 1)", "terminations": ["3 Nb, with TaNb2 at 2.32 Å beneath it as cut", "TaNb2, with 3 Nb at 2.32 Å beneath it as cut"]}, "method": {"name": "r²SCAN on a slab", "program": "dft", "known_error": "In our r²SCAN tests, work functions were 0.2 eV too low on average and up to 0.7 (37 faces of 16 crystals), and five elements' mean surface energies within 21% of measurement; compounds' are untested."}, "notes": ["The surface stress is rough: in our test on one face of a metal, it went from 0.8 to 1.9 N/m with the mesh and the thickness.", "The cut breaks 34.4 Nb–Nb (2.84 to 3.30 Å) and 17.2 Ta–Nb (2.85 to 3.30 Å) bonds per nm², for the two new faces together.", "The slab's two sides differ, so its energy and stress are their means, and any pair of numbers is in the order of the terminations.", "The slab is bare and stoichiometric. A learned potential (PET-OMat) chose its cut and starting positions, from which r²SCAN relaxed it, with its middle held. A reconstruction may have been missed, and no other thickness was tried.", "The values leave out spin–orbit coupling."], "structure": {"cell": {"a": 4.693, "b": 9.914, "c": 4.649}, "sites": [["Ta", "2a", 0, 0, 0], ["Nb", "2c", 0.5, 0, 0.5], ["Nb", "4i", 0, 0.3318, 0], ["Nb", "4j", 0, 0.1667, 0.5]], "relaxed_in": "r²SCAN", "starting_structure": "a calculated one from the Alexandria database", "slab": {"atoms": 18, "thickness_A": 13.9, "surface_cell": {"a": 4.69, "b": 5.48, "gamma": 115.3}}}, "values": {"mean_surface_energy_J_per_m2": 2.28, "work_function_eV": [4.57, 4.63], "mean_tensile_surface_stress_averaged_over_directions_N_per_m": 2.7, "outer_atoms_move_out_from_slab_middle_A": [{"Nb": -0.1}, {"Ta": -0.14, "Nb": -0.08}]}, "ground_state": {"method": "r²SCAN", "program": "dft", "energy_above_hull_meV_per_atom": 3, "magnetic_order": "none"}, "run_times": {"this_property": ["The learned potential PET-OMat, first guess at the structure, which DFT may not use (6 atoms): 9 s on 4 vCPUs (AMD EPYC).", "The learned potential PET-OMat, screening and relaxations of candidate slabs, 4 runs (at most 112 atoms): from 25 s (1 face) to 1.8 min (14 faces) on 16 vCPUs (Intel Xeon), summing to 3.2 min.", "r²SCAN relaxation in a fixed cell, 4 runs (cell with vacuum): from 14 s (18 atoms, 64 k-points, 4 steps) to 1.9 min (48 atoms, 36 k-points, 7 steps) on 16 vCPUs (AMD EPYC), summing to 3.3 min.", "r²SCAN single point, 8 runs: from 10 s (6 atoms, 1,920 k-points) to 67 s (48 atoms, 64 k-points, cell with vacuum) on 16 vCPUs (AMD EPYC), summing to 3.7 min.", "Together these used 2.7 vCPU-hours.", "These runs were for 4 cuts of its faces together."]}}